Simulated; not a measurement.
{"formula": "CsSmSiS4", "space_group": "P2_12_12_1", "property": "point defect", "of": {"defect": "Sm on Cs's site"}, "method": {"name": "DD-RSH-CAM supercell at one k-point, with the atoms held where r²SCAN+rVV10 left them after a search in PBEsol, and corrected for its size, with the 4f electrons of Sm held in the core, as many as Sm³⁺ has", "program": "VASP 6.6.1, with our DFT code for the band gap and the permittivities, and pydefect 0.10.1 for the correction", "known_error": "This sort of defect wasn't checked systematically, but donors' levels deeper than 0.1 eV were 0.4 eV from measured ones on average, and anion vacancies' 0.2 eV; any level at which the 4f shell of Sm gains or loses an electron is missing, and so is any charge that needs one."}, "notes": ["Charges from +2 to −2 were calculated, in a supercell of 112 atoms whose images lie 13.4 Å apart. There, at one mean-value k-point, away from Γ, VASP relaxed 19 defect structures with PBEsol, and then, with r²SCAN+rVV10, the best at each charge that the defect held. A relaxation stops, often at its first step in the second functional, once it is predicted to gain under 4 meV more in the first or 8 meV in the second, and that gain is counted. One that runs out of steps may have up to 50 meV left. The size correction (after Kumagai and Oba) uses a static permittivity of 6.3 to 11.0 by axis.", "VASP then ran DD-RSH-CAM on five of the defect's structures and on the perfect cell, with the atoms held. Those are the states that were stable in r²SCAN or might become so, and the hybrid hasn't tested any other charge. The valence-band top is the perfect cell's highest level, moved by r²SCAN's step from its k-point to the true top, and the gap of 4.7 eV is DD-RSH-CAM's by our DFT code. The 4f electrons of Sm are held in the core, so any band edge, level or trapping that they would bring is left out. DD-RSH-CAM's share of exact exchange falls from 100% at short range to 23% at long range, which is the inverse of the crystal's electronic permittivity, and is half way between at 0.4 Å.", "Only the nearest neighbours are listed, so longer bonds may be left out.", "The remaining notes are on the crystal's structure and ground state.", "Sm is calculated as trivalent, with its 4f electrons held in the core, so their moment and levels are left out. Its PAW file is pslibrary's, regenerated with an added f projector that was set by agreement with VASP.", "Sm's empty 4f level may really lie below the conduction band, and narrow the gap.", "The gap in r²SCAN+rVV10 is usually too narrow, unless a real 4f level lies inside it."], "caution": "Some of these results are doubtful; see the notes after them.", "values": {"host_band_gap_eV": 4.68, "stable_charges": [2, 1, 0, -1], "transition_levels": [{"charges": "+2/+1", "above_valence_band_eV": 2.7, "below_conduction_band_eV": 1.98}, {"charges": "+1/0", "above_valence_band_eV": 3.66, "below_conduction_band_eV": 1.01}, {"charges": "0/-1", "above_valence_band_eV": 4.3, "below_conduction_band_eV": 0.38}]}, "structure": {"cell": {"a": 6.378, "b": 6.708, "c": 17.629}, "sites": [["Cs", "4a", -0.0032, 0.0098, 0.0325], ["Sm", "4a", 0.2069, 0.5164, 0.728], ["Si", "4a", 0.2109, 0.0182, 0.3353], ["S", "4a", 0.0517, 0.5147, 0.0933], ["S", "4a", 0.0698, 0.7489, 0.8564], ["S", "4a", 0.1061, 0.246, 0.8482], ["S", "4a", 0.1181, 0.0651, 0.221]], "relaxed_in": "r²SCAN+rVV10", "starting_structure": "a measured one from the Crystallography Open Database"}, "ground_state": {"method": "r²SCAN+rVV10", "program": "our DFT code", "energy_above_hull_meV_per_atom": 0, "magnetic_order_without_4f_moments": "none"}, "notes_on_the_results": {"notes": ["As the Fermi level rises through the gap, the defect's charge goes from +2 to +1, then 0, then −1. (+2/+1) lies 2.70 eV above the valence-band top and 1.98 eV below the conduction-band bottom. (+1/0) lies 3.66 eV above the valence-band top and 1.01 eV below the conduction-band bottom. (0/−1) lies 4.30 eV above the valence-band top and 0.38 eV below the conduction-band bottom.", "Counting from the valence-band top, the study from r²SCAN+rVV10's energies, in HSE06's gap of 3.8 eV, has (+2/+1) at 2.42 eV; (+1/0) at 2.84 eV. That puts (+2/+1) 1.40 eV and (+1/0) 0.98 eV below HSE06's conduction-band bottom.", "At a charge of +2, it has 6 S at 2.81 to 3.13 Å, where Cs had 9 S at 3.43 to 4.18 Å and 1 Si at 3.95 Å (of which 1 Si is now 4.90 Å away and 3 S are now 4.21 to 5.35 Å away), and lies 1.1 Å off the site. At a charge of +1, with one unpaired electron and 68% of the atoms' spin on one Sm, it has 6 S at 2.76 to 3.78 Å, where Cs had 9 S at 3.43 to 4.18 Å and 1 Si at 3.95 Å (of which 1 Si is now 5.09 Å away and 3 S are now 4.50 to 5.33 Å away), and lies 1.2 Å off the site. At a charge of 0, it has 6 S at 2.50 to 3.63 Å, where Cs had 9 S at 3.43 to 4.18 Å and 1 Si at 3.95 Å (of which 1 Si is now 4.87 Å away and 3 S are now 4.30 to 5.18 Å away), and lies 1.0 Å off the site. At a charge of −1, with one unpaired electron and 56% of the atoms' spin on one Sm, it has 5 S at 2.58 to 3.76 Å and 1 Si at 2.88 Å, where Cs had 9 S at 3.43 to 4.18 Å and 1 Si at 3.95 Å (of which 4 S are now 4.48 to 4.73 Å away), and lies 1.3 Å off the site, and one S atom has moved 1.0 Å off its site.", "At a charge of −1, DD-RSH-CAM leaves a force of 0.9 eV/Å, net of any in the perfect cell, on an atom, so that state might gain up to some tenths of an eV by relaxing."]}, "run_times": {"this_property": ["Our DFT code, r²SCAN DFPT permittivity and Born charges with their ground state (28 atoms, 12 k-points, 72-point k-mesh for the field's response in a reduced basis): 62 s on one H100 GPU.", "Our DFT code, RPA@r²SCAN dielectric matrix at one q-point with its ground state (28 atoms, 2 k-points, 3,146 empty bands, 100 eV screening cutoff): 3.6 min on 16 vCPUs (AMD EPYC).", "Our DFT code, DD-RSH-CAM single point (28 atoms, 8 k-points): 1.9 min on 32 vCPUs (AMD EPYC).", "Our DFT code, DD-RSH-CAM's screened stand-in single point with band energies (28 atoms, 8 k-points, bands at 2 k-points): 4.8 min on 32 vCPUs (Intel Xeon).", "Our DFT code, r²SCAN single point, 2 runs (28 atoms): 24 s (12 k-points) and 89 s (60 k-points) on 4 vCPUs (Intel Xeon).", "Our DFT code, r²SCAN single point with band energies, 3 runs (28 atoms): from 26 s (12 k-points, bands at 13 k-points) to 70 s (36 k-points, bands at 4 k-points) on 4 vCPUs, summing to 2.3 min.", "Our DFT code, HSE06 single point with band energies (28 atoms, 8 k-points, bands at 2 k-points): 3.4 min on 32 vCPUs (Intel Xeon).", "Our DFT code, r²SCAN DFPT Γ-point phonons, permittivity and Born charges with their ground state (28 atoms, 12 k-points, 72-point k-mesh for the field's response in a reduced basis): 9.1 min on 16 vCPUs (AMD EPYC).", "pydefect, finite-size charge corrections, 22 runs: 2 to 4 s each on 4 vCPUs, summing to 58 s.", "Its runs, timed or not, include those on the perfect crystal, and the semilocal search for the defect's structures."]}}